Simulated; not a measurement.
{"formula": "Np3O7F", "space_group": "Cmmm", "property": "Bader charges", "method": {"name": "r²SCAN+U (U = 1 eV on Np), with Bader's analysis of the density", "program": "our DFT code", "known_error": "In our tests on over 100 crystals, our DFT code's and VASP's mean charges of an element differed by 0.01 e in the median, and by about 0.3 e at most, in perchlorates, where our DFT code's match a calculation with all the electrons."}, "notes": ["Sites are numbered by element in the order of the structure's list, and are given only where an element's atoms differ by 0.05 e or more.", "A Bader charge is not an oxidation state: in a salt it's usually smaller, and in an alloy it also counts how the atoms share the space.", "Our own script averages the atoms' charges, and gives any maximum of the density on a bond between two like atoms of a non-metal or metalloid to those atoms.", "The values leave out spin–orbit coupling.", "The remaining notes are on the crystal's structure and ground state.", "The ground state's moments on neptunium are the spins alone, without the orbital moments that spin–orbit coupling brings. The real moments on neptunium, and their order, may be quite different, or they may vanish.", "With spin–orbit coupling a gap in r²SCAN+U is usually too narrow, so it needn't be nearer the real one than the gap without.", "r²SCAN+U can choose the wrong magnetic order, or give one to a crystal that really has none."], "caution": "The crystal's structure or ground state is in some doubt; see the notes after the results.", "values": {"mean_charges_e": {"Np": 2.82, "O": -1.1, "F": -0.76}, "charges_of_unlike_sites_e": {"O1": -1.04, "O2": -1.03, "O3": -1.15}, "mean_basin_volumes_Å3": {"Np": 15.0, "O": 15.2, "F": 15.8}}, "structure": {"cell": {"a": 6.906, "b": 11.877, "c": 4.107}, "sites": [["Np", "2a", 0, 0, 0], ["Np", "4i", 0, 0.3048, 0], ["O", "2d", 0, 0, 0.5], ["O", "4j", 0, 0.3058, 0.5], ["O", "8p", 0.1902, 0.1465, 0], ["F", "2b", 0.5, 0, 0]], "relaxed_in": "r²SCAN+U (U = 1 eV on Np)", "starting_structure": "a calculated one from the Alexandria database"}, "ground_state": {"method": "r²SCAN+U", "program": "our DFT code", "energy_above_hull_meV_per_atom": 58, "magnetic_order": "antiferromagnetic"}, "notes_on_the_results": {"notes": ["The remaining notes are on the crystal's structure and ground state.", "An order of the f orbitals shifts atoms by up to 0.01 Å, which is averaged out in the structure that is given."]}, "run_times": {"this_property": ["Our DFT code, r²SCAN+U single point with Bader charges (22 atoms, 128 k-points, spin-polarised): 63 s on 16 vCPUs (AMD EPYC)."]}}